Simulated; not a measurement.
{"formula": "Na2V(CO3)(PO4)", "space_group": "P2_1", "property": "Bader charges", "method": {"name": "r²SCAN+U (U = 1 eV on V), with Bader's analysis of the density", "program": "our DFT code", "known_error": "In our tests on over 100 crystals, our DFT code's and VASP's mean charges of an element differed by 0.01 e in the median, and by about 0.3 e at most, in perchlorates, where our DFT code's match a calculation with all the electrons."}, "notes": ["Sites are numbered by element in the order of the structure's list, and are given only where an element's atoms differ by 0.05 e or more.", "A Bader charge is not an oxidation state: in a salt it's usually smaller, and in an alloy it also counts how the atoms share the space.", "Our own script averages the atoms' charges, and gives any maximum of the density on a bond between two like atoms of a non-metal or metalloid to those atoms.", "The remaining notes are on the crystal's structure and ground state.", "In our tests on oxides, the gap in r²SCAN with a U missed measured ones by 0.5 eV on average, and was about as often too wide as too narrow.", "r²SCAN+U can choose the wrong magnetic order, or give one to a crystal that really has none."], "caution": "The crystal's structure or ground state is in some doubt; see the notes after the results.", "values": {"mean_charges_e": {"Na": 0.9, "V": 2.03, "C": 2.32, "P": 3.88, "O": -1.43}, "charges_of_unlike_sites_e": {"O1": -1.29, "O2": -1.53, "O3": -1.55, "O4": -1.51, "O5": -1.35, "O6": -1.54, "O7": -1.27}, "mean_basin_volumes_Å3": {"Na": 8.8, "V": 8.3, "C": 3.5, "P": 2.8, "O": 16.3}}, "structure": {"cell": {"a": 5.186, "b": 6.395, "c": 8.935, "beta": 91.69}, "sites": [["Na", "2a", 0.2198, 0, 0.0834], ["Na", "2a", 0.2564, 0.2564, 0.7291], ["V", "2a", 0.2148, 0.4688, 0.3381], ["C", "2a", 0.2904, 0.4776, 0.0683], ["P", "2a", 0.2834, 0.9752, 0.424], ["O", "2a", 0.0583, 0.477, 0.121], ["O", "2a", 0.1223, 0.9857, 0.5644], ["O", "2a", 0.2089, 0.7861, 0.3234], ["O", "2a", 0.2297, 0.1652, 0.3207], ["O", "2a", 0.332, 0.459, 0.9314], ["O", "2a", 0.4291, 0.4614, 0.5328], ["O", "2a", 0.4742, 0.4932, 0.1702]], "relaxed_in": "r²SCAN+U (U = 1 eV on V)", "starting_structure": "a calculated one from the Materials Project"}, "ground_state": {"method": "r²SCAN+U", "program": "our DFT code", "energy_above_hull_meV_per_atom": 18, "magnetic_order": "ferromagnetic", "kind_of_order_is_decided_in_this_method": false}, "notes_on_the_results": {"notes": ["The remaining notes are on the crystal's structure and ground state.", "Another structure of this formula, one from the Materials Project in space group P2_1/m, lies 9 meV per atom below the crystal.", "The magnetic order is undecided, since the lowest states are too close to rank with confidence."]}, "run_times": {"this_property": ["Our DFT code, r²SCAN+U single point with Bader charges (24 atoms, 140 k-points, spin-polarised): 35 s on 16 vCPUs (AMD EPYC)."]}}